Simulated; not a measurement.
{"formula": "Pt3Sb2S2", "space_group": "I2_13", "property": "electric field gradients and quadrupole couplings", "method": {"name": "r²SCAN", "program": "dft", "known_error": "In our tests on 74 crystals, 83 quadrupole couplings of various elements lay typically 10% from the measured ones, and within 25% four times in five, though small ones can be far off."}, "notes": ["The gradients are for atoms at rest. Vzz is the tensor's principal value of largest size. A coupling is the size of eQVzz/h, for the isotope's tabulated quadrupole moment Q (Stone, IAEA, INDC(NDS)-0833, 2021).", "Spin–orbit coupling is left out, which can move the gradients at and beside Pt and Sb. In our tests it moved some heavy elements' by next to nothing, and Bi's in Bi₂Se₃ by over half."], "caution": "Some of these results are doubtful; see the notes after them.", "structure": {"cell": {"a": 8.32}, "sites": [["Pt", "12b", 0.3014, 0, 0.25], ["Sb", "8a", 0.0152, 0.0152, 0.0152], ["S", "8a", 0.2785, 0.2785, 0.2785]], "relaxed_in": "r²SCAN", "starting_structure": "a guess, made by putting other elements into another crystal's structure, and relaxing or resizing it with learned potentials"}, "values": {"sites": {"Pt": {"Vzz_1e21_V_per_m2": null}, "Sb": {"Vzz_1e21_V_per_m2": 15.5, "asymmetry": 0.0, "Vzz_axis": "along ⟨111⟩", "isotope": "121Sb", "quadrupole_coupling_size_MHz": 203, "highest_NQR_line_MHz": 61.0}, "S": {"Vzz_1e21_V_per_m2": -3.29, "asymmetry": 0.0, "isotope": "33S", "quadrupole_coupling_size_MHz": 5.53, "highest_NQR_line_MHz": 2.76}}}, "ground_state": {"method": "r²SCAN", "program": "dft", "energy_above_hull_meV_per_atom": 158, "magnetic_order": "none"}, "notes_on_the_results": {"notes": ["In 10²¹ V/m², Vzz comes out as −24.4 (asymmetry 0.06) at Pt. That isn't given as a value, since it's what is left of large parts that cancel, on which our codes have disagreed.", "Among the atoms of Sb, Vzz lies along 4 different directions.", "By Löwdin's projections, Sb's p orbital along the axis of Vzz holds 0.96 electrons, and the two across it 1.03 each on average. These counts move charge from anions to cations, so they compare only between sites with like neighbours, and to about 0.03 electron. In our tests an imbalance of under 0.2 electron followed the gradient poorly.", "At S, a coarser mesh of k-points may change the gradient by up to a quarter, or by 0.04 × 10²¹ V/m² where it is small."]}, "run_times": {"this_property": ["r²SCAN single point with electric field gradients (14 atoms, 9×9×9 k-mesh): 13 s on 16 vCPUs (Intel Xeon).", "r²SCAN single point with electric field gradients (14 atoms, 7×7×7 k-mesh): 24 s on 4 vCPUs (Intel Xeon).", "r²SCAN single point (14 atoms, 7×7×7 k-mesh): 40 s on 4 vCPUs (Intel Xeon).", "Together these used 7.7 vCPU-minutes."]}}